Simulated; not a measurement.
{"formula": "InGa", "space_group": "C2/m", "property": "Bader charges", "method": {"name": "r²SCAN, with Bader's analysis of the density", "program": "our DFT code", "known_error": "In our tests on over 100 crystals, our DFT code's and VASP's mean charges of an element differed by 0.01 e in the median, and by about 0.3 e at most, in perchlorates, where our DFT code's match a calculation with all the electrons."}, "notes": ["A Bader charge is not an oxidation state: in a salt it's usually smaller, and in an alloy it also counts how the atoms share the space.", "Our own script averages the atoms' charges, and gives any maximum of the density on a bond between two like atoms of a non-metal or metalloid to those atoms.", "Electrons between the atoms, as in an electride, count as an atom's unless the density has a maximum there."], "caution": "The crystal's structure or ground state is in some doubt; see the notes after the results.", "structure": {"cell": {"a": 6.483, "b": 9.31, "c": 3.02, "beta": 96.77}, "sites": [["In", "4g", 0, 0.2006, 0], ["Ga", "4i", 0.3302, 0, 0.2166]], "relaxed_in": "r²SCAN", "starting_structure": "a calculated one from the Alexandria database"}, "values": {"mean_charges_e": {"In": 0.14, "Ga": -0.14}, "mean_basin_volumes_Å3": {"In": 24.7, "Ga": 20.5}}, "ground_state": {"method": "r²SCAN", "program": "our DFT code", "energy_above_hull_meV_per_atom": 73, "magnetic_order": "none"}, "notes_on_the_results": {"notes": ["The remaining notes are on the crystal's structure and ground state.", "The crystal's relaxation moved far from the starting structure."]}, "run_times": {"this_property": ["Our DFT code, r²SCAN single point with Bader charges (4 atoms, 2,662 k-points): 25 s on 16 vCPUs (Intel Xeon)."]}}